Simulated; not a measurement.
{"formula": "AgGa4Al5", "space_group": "C2/m", "property": "optical response and colour of a metal", "method": {"name": "r²SCAN", "program": "dft", "known_error": "In our tests on 21 metals, its reflectance near 633 nm missed the measured one by 4 percentage points in the median, but by 19 to 28 in copper, TiN and AuAl₂, and in an earlier test by 38 in VN."}, "notes": ["The spectrum is that of independent particles, without local fields or spin–orbit coupling. The free electrons' damping isn't calculated, but taken as 0.1 eV. The transitions between bands are smeared by 0.1 eV, and their lifetimes, which would smooth peaks and dips, are left out.", "A reflectance is a flat surface's at normal incidence, and the colour is that of its mirror reflection in daylight. They and ε are means over polarisations. The film is free-standing and has that mean ε, and the sunlight is AM1.5G. The sphere is far smaller than the wavelength, and a value for a range is a mean over photon energy.", "The lowest plasmon is taken as the first energy at which ε₁ rises through zero with an ε₂ under 2, or under 5 if that zero is sharp. The strongest peak of energy loss can lie far higher. Over 8 eV ε₁ often grazes zero, so the plasmon can be many eV wide, and another zero could have counted. Its energy hasn't been tested against measurement."], "structure": {"cell": {"a": 5.065, "b": 2.925, "c": 22.356, "beta": 94.15}, "sites": [["Ag", "2a", 0, 0, 0], ["Ga", "4i", 0.2005, 0, 0.601], ["Ga", "4i", 0.3984, 0, 0.1986], ["Al", "2d", 0, 0.5, 0.5], ["Al", "4i", 0.0985, 0, 0.2977], ["Al", "4i", 0.3013, 0, 0.9008]], "relaxed_in": "r²SCAN", "starting_structure": "a calculated one from the Alexandria database"}, "values": {"unscreened_plasma_energy_of_free_electrons_eV": 9.19, "least_unscreened_plasma_energy_over_polarisations_eV": 7.92, "polarisation_of_plasmon_and_onset": "in the direction in which the crystal conducts best", "lowest_plasmon_eV": 14.5, "interband_onset_eV": null, "reflectance_percent": {"450 nm": 89, "550 nm": 91, "633 nm": 91, "650 nm": 91}, "permittivity_at_633_nm": {"ε1": -57, "ε2": 22}, "interband_ε2": {"0.5 eV": 229, "0.75 eV": 160, "1 eV": 114, "1.25 eV": 68, "1.5 eV": 46, "2 eV": 20, "3 eV": 7.5, "5 eV": 1.4}, "plasmonic_quality_−ε1/ε2_at_633_nm": 2.6, "colour_CIELAB": {"L*": 96, "a*": 0, "b*": 1, "C*": 1}, "sunlight_absorbed_by_an_opaque_piece_percent": 9, "daylight_through_a_10_nm_film_percent": 9, "width_of_hyperbolic_range_eV": 0.0, "absorption_of_a_small_sphere_in_water_um2_per_um3": {"400 to 700 nm": 2.8, "700 to 1350 nm": 0.72}, "mean_interband_ε2_from_800_to_2500_nm": 115}, "ground_state": {"method": "r²SCAN", "program": "dft", "energy_above_hull_meV_per_atom": 75, "magnetic_order": "none"}, "notes_on_the_results": {"notes": ["The free electrons' plasma energy is 9.19 eV (9.8 along a, 9.7 along b and 7.9 perpendicular to the ab plane). The plasmon is given for light polarised in the direction in which the crystal conducts best. With the transitions between bands, the lowest plasmon lies at 14.50 eV, where that polarisation's ε₁ rises through zero and ε₂, with the free electrons' part, is 0.25.", "For light polarised in the direction in which the crystal conducts best, the ε₂ of the transitions between bands is already over 1 at 0.3 eV, the lowest energy that is looked at, so no onset is given. A clear window, in which it stays under 1 just above the plasmon, is looked for only where the plasmon lies under 5 eV.", "The absorption of a small sphere of it in water has no strong, clear peak between 0.5 and 5 eV, but rises to 28 μm² per μm³ by 5 eV. The sphere's plasmon needs ε₁ near −3.5 and a small ε₂.", "The remaining notes are on the crystal's structure and ground state.", "The crystal's structure is within 0.1 Å of space group R-3m."]}, "run_times": {"this_property": ["r²SCAN single point with independent-particle optics (10 atoms, 400 k-points, 100-point k-mesh for the optics, 98 bands, k·p interpolation between the k-points): 65 s on 16 vCPUs (AMD EPYC)."]}}